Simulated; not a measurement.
{"formula": "Hf4NiCuSb2", "space_group": "Pm", "property": "magnetic ground state among collinear orders", "method": {"name": "r²SCAN", "program": "dft", "known_error": "On metals of V to Ni other than oxides and halides in our tests, it told rightly whether a magnet has a net moment or is an antiferromagnet in 82 of 96, made strong magnets' net moments 14% too large on average, and gave moments to 13 of 22 that have no magnetic order. Its competing phases and elements may have used any of our builds. Put on one zero, their energies agreed within 0.13 meV per atom in nine of ten, but about one magnetic run in fifty ended in another state."}, "notes": ["The moments are spins alone, and a site's is that within a sphere whose radius is about 0.4 of its atom's shortest bond.", "A label such as Hf1 counts that element's sites, in the structure's order.", "The values with spin–orbit coupling rest on a further run, with no atom moved and the spins started along c. All the others leave it out.", "Plain r²SCAN's moments in the antiferromagnetic metals that we tested were about right where the measured ones are large, but 1 to 2 μB too high where those are about 2 μB or less. Plain r²SCAN also gives moments, small or large, to many metals that have no magnetic order."], "caution": "Some of these results are doubtful; see the notes after them.", "values": {"magnetic_order": "antiferromagnetic", "kind_of_order_is_decided_in_this_method": false, "net_moment_μB_per_formula_unit": 0.0, "site_moments_μB": {"Hf1": [0.06, -0.06], "Hf4": [0.04, -0.04], "Ni": [0.18, -0.18]}, "with_spin_orbit": {"sizes_of_spin_moments_μB": {"Ni": 0.18}}, "without_it_on_the_same_k_points": {"sizes_of_spin_moments_μB": {"Ni": 0.19}}, "list_of_orders": [{"order": "the ground state's order (spins opposed in all of the Ni–Ni pairs at 5.57 Å and none at 7.76 Å)", "energy_meV_per_magnetic_atom": -1.9}, {"order": "spins opposed in none of the Ni–Ni pairs at 5.57 Å and all at 7.76 Å", "energy_meV_per_magnetic_atom": -1.8}, {"order": "parallel spins", "energy_meV_per_magnetic_atom": 0}, {"order": "no moments", "energy_meV_per_magnetic_atom": 1.4}]}, "structure": {"cell": {"a": 5.573, "b": 3.796, "c": 7.756, "beta": 109.02}, "sites": [["Hf", "1a", 0, 0, 0], ["Hf", "1a", 0.4295, 0, 0.4798], ["Hf", "1b", 0.0631, 0.5, 0.6559], ["Hf", "1b", 0.4856, 0.5, 0.1171], ["Ni", "1a", 0.3662, 0, 0.8515], ["Cu", "1b", 0.1189, 0.5, 0.2737], ["Sb", "1a", 0.8587, 0, 0.3503], ["Sb", "1b", 0.626, 0.5, 0.7773]], "relaxed_in": "r²SCAN", "starting_structure": "a calculated one from the Open Quantum Materials Database"}, "ground_state": {"method": "r²SCAN", "program": "dft", "energy_above_hull_meV_per_atom": 45}, "notes_on_the_results": {"notes": ["By their coarse meshes of k-points, the list's energies can be several meV off.", "The magnetic order is undecided, since the lowest states are too close to rank with confidence. One of them has a net moment of 0.4 μB per formula unit, and the values are for another. Spins are parallel out to 3.80 Å, and opposed in all of the Ni–Ni pairs at 5.57 Å and in all at 6.74 Å. The spins form alternating (100) layers, 5.3 Å apart. DFT often gives a metal weak moments that the real one lacks, so this one's may not be real.", "This is the lowest state found from nine collinear starts. The list's distances and energies, per Ni, are from rougher runs with fewer k-points, on the structure relaxed from parallel spins. With the full k-points, and relaxed only where that promised a gain, this state lies 1.8 meV per Ni below parallel spins. Relaxing this order promised next to no gain, so its structure is the one to which the parallel start relaxed."]}}